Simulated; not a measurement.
{"formula": "CsPbI3", "space_group": "Pnma", "property": "relaxed structure and ground state", "method": {"name": "PBEsol", "program": "VASP 6.6.1", "in_general": "The crystal is relaxed with density functional theory in VASP, a plane-wave PAW code, using PBEsol, a GGA functional, with spin. DFT starts from a learned potential's guess (PET-MAD or PET-OMat) where that lies near the starting structure, and from the starting structure too where the guess goes far. A few collinear magnetic orders are tried wherever a moment survives, and the relaxation keeps the starting symmetry unless such an order lowers it. All this is at 0 K, for perfectly ordered crystals, without zero-point energy, spin–orbit coupling, a Hubbard U or long-range dispersion forces. VASP gives the energies, forces and stresses, and our own optimiser moves the atoms and the cell, with the stress corrected for the finite cutoff.", "caveats": ["Spin–orbit coupling, which is left out, may narrow this gap. In our tests on 186 insulators with lead, pooled over methods from PBE and r²SCAN to hybrids and G₀W₀, it took 0.3 eV off the gap in the median, and up to 1.4.", "Two forms have this group. This is the black perovskite, and the yellow form is calculated apart."]}, "structure": {"cell": {"a": 8.968, "b": 12.386, "c": 8.354}, "sites": [["Cs", "4c", 0.0834, 0.25, 0.4683], ["Pb", "4a", 0, 0, 0], ["I", "4c", 0.495, 0.25, 0.5797], ["I", "8d", 0.1943, 0.5393, 0.6867]], "relaxed_in": "PBEsol", "starting_structure": "a measured one from the Crystallography Open Database", "before_relaxation": {"space_group": "Pnma", "cell": {"a": 8.864, "b": 12.484, "c": 8.578}, "sites": [["Cs", "4c", 0.0616, 0.25, 0.4799], ["Pb", "4a", 0, 0, 0], ["I", "4c", 0.497, 0.25, 0.5646], ["I", "8d", 0.1987, 0.5327, 0.6955]]}}, "values": {"volume_Å3_per_atom": 46.4, "density_g_per_cm3": 5.16, "formation_energy_eV_per_atom": -0.998, "band_gap_eV": 1.62, "least_direct_gap_eV": 1.62, "magnetic_order": "none"}, "measured": ["Measured at 295 K: a = 8.864 Å, b = 12.484 Å and c = 8.578 Å (Straus et al., Journal of the American Chemical Society, 2019; COD 4127359). The relaxed volume is 2.2% smaller. In the measured cell, the relaxed fractional coordinates put every atom within 0.22 Å of its measured place."], "notes_on_the_results": {"notes": ["Relaxed CsPbI₃: space group Pnma, 20 atoms in the primitive cell, 46.40 Å³ per atom, 5.16 g/cm³", "Neighbours: Cs has 9 I (8 at 3.81 to 4.14 and 1 at 4.65 Å) [1 more I at 5.36 Å]. Pb has 6 I (2 at 3.17, 2 at 3.18 and 2 at 3.19 Å) [PbI₆ octahedron]. I1 has 2 Pb at 3.17 Å (156° apart) and 3 Cs (1 at 3.81, 1 at 3.86 and 1 at 4.65 Å). I2 has 2 Pb at 3.18 and 3.19 Å (148° apart) and 3 Cs (1 at 3.83, 1 at 4.04 and 1 at 4.14 Å).", "DFT ends in this structure both from the starting structure and from a learned potential's guess.", "Formation energy: −0.998 eV per atom, from bcc Cs (space group Im-3m), fcc Pb (space group Fm-3m) and solid I₂ (space group Cmce).", "Magnetism: no moments survive from a start with parallel spins.", "Band gap (PBEsol): 1.62 eV, direct, at Γ. Spin–orbit coupling, which is left out, may narrow this gap. In our tests on 186 insulators with lead, pooled over methods from PBE and r²SCAN to hybrids and G₀W₀, it took 0.3 eV off the gap in the median, and up to 1.4."]}, "run_times": {"this_calculation": ["VASP, PBEsol single point, 2 runs (20 atoms, 8 k-points, spin-polarised, light settings): 2.6 to 3.0 min each on 32 vCPUs (AMD EPYC).", "The learned potential PET-OMat, finite-difference Hessian to precondition DFT's relaxation, 3 runs (20 atoms): 8 s each on 4 vCPUs (Intel Xeon), summing to 24 s.", "VASP, PBEsol relaxation, 3 runs (20 atoms): from 4.0 min (4 k-points, 5 steps) to 7.2 min (24 k-points, 3 steps) on 32 vCPUs (AMD EPYC), summing to 15 min.", "VASP, PBEsol single point with band energies (20 atoms, 18 k-points, bands at 51 k-points): 6.8 min on 32 vCPUs (AMD EPYC).", "Together these used 15 vCPU-hours."]}}